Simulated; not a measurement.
{"formula": "Sr2MnN3", "space_group": "P-1", "property": "lattice thermal conductivity", "of": {"temperature_K": 300}, "method": {"name": "the phonons' Boltzmann equation with three-phonon, four-phonon and isotope scattering but none by spins, and wave-like tunnelling between branches, on forces from r²SCAN", "program": "The DFT code, phono3py 4.13 and FourPhonon 1.3, with our own scripts for the force constants", "known_error": "In our test of r²SCAN near 300 K on 44 crystals that are bonded in three dimensions, it lay typically 13% above single crystals' measured values and 50% above polycrystals', and one in ten was off by a factor of 2. None of those was a metal or a magnet, or held hydrogen."}, "notes": ["The crystal is taken as perfectly ordered, and any mixing of its elements on one kind of site, as in a solid solution, would usually lower the conductivity, and greatly if their masses differ widely.", "The conductivity is a mean over directions, for the perfect lattice as it is at 0 K, whether or not that survives to this temperature.", "The force constants were fitted to the forces in 142 randomly displaced supercells, with Born charges found by perturbation theory with PBEsol+U, on the crystal as relaxed in that, with a U of 3.9 eV on Mn.", "The forces are those of the antiferromagnetic state that was calculated, at 0 K. Heat that the spins carry is left out, and so is their scattering of phonons. That scattering would lower the lattice's part, above all where the spins are disordered. In our test at 300 K, MnF₂, MnO and MnTe, and NiO and Fe₂O₃ with a U, came out at 0.7 to 1.4 times their measured conductivities, but Cr₂O₃ at 3.4 times.", "The strongest bonds set the cubic forces' share, which says little of a loosely held atom.", "The carriers' medians are weighted by the heat that each mode carries, and that of the free path needn't be the product of the other two. These medians follow whichever modes still carry the heat, so more scattering can raise them.", "Branches are counted from the lowest at each wavevector.", "The phonons' mesh has 729 wavevectors, and a listed mode's share of the heat is that of all its equivalent wavevectors together. The modes nearest Γ also stand for the longer waves that the mesh misses, so their shares, and those of the lowest frequencies, depend on the mesh.", "Tunnelling between branches is in the conductivity, and is left out of the shares of the heat and of the medians.", "An element's sites are numbered in the order in which the structure lists them.", "The heat capacity and the diffusivity too are the vibrations' alone.", "Wavevectors q are in the reciprocal axes of the conventional cell.", "The remaining notes are on the crystal's structure and ground state.", "r²SCAN can choose the wrong magnetic order, or give one to a crystal that really has none."], "caution": "The crystal's structure or ground state is in some doubt; see the notes after the results.", "values": {"conductivity_W_per_m_K": 3.6, "conductivity_by_axis_W_per_m_K": {"a": 2.6, "b": 3.8, "c": 4.0}, "principal_conductivities_W_per_m_K": [2.6, 3.9, 4.3], "isotopically_pure_conductivity_W_per_m_K": 3.6, "conductivity_in_100_nm_grains_W_per_m_K": 2.6, "conductivity_by_axis_within_one_100_nm_grain_W_per_m_K": {"a": 1.9, "b": 2.7, "c": 2.9}, "frequency_below_which_heat_is_carried_in_100_nm_grains_cm-1": {"50%": 72, "90%": 187}, "percent_of_heat_by_the_lowest_three_branches_in_100_nm_grains": 65, "lattice_thermal_diffusivity_mm2_per_s": 1.7, "isochoric_heat_capacity_MJ_per_m3_K": 2.13, "heat_carriers": {"median_free_path_nm": 31, "median_speed_km_per_s": 3.0, "median_lifetime_ps": 8.8, "percent_of_heat_capacity_that_carries_half_the_heat": 0.69}, "frequency_below_which_heat_is_carried_cm-1": {"50%": 58, "90%": 154}, "percent_of_heat_by_frequency_cm-1": {"0 to 50": 42, "50 to 75": 24, "75 to 100": 11, "100 to 125": 7, "125 to 150": 6, "150 to 175": 3, "175 to 200": 2, "200 to 225": 1, "225 to 250": 0, "over 250": 5}, "percent_of_heat_by_branch": {"1": 22, "2": 25, "3": 27, "4": 3, "5": 2, "6": 2, "7 to 36": 19}, "modes_that_carry_the_most_heat": [{"branch": 3, "at": "q = (0, 0, 1/9)", "equivalent_wavevectors": 2, "frequency_cm-1": 39, "speed_km_per_s": 6.3, "lifetime_ps": 26, "percent_of_heat": 2.9}, {"branch": 3, "at": "q = (0, 1/9, 0)", "equivalent_wavevectors": 2, "frequency_cm-1": 44, "speed_km_per_s": 6.1, "lifetime_ps": 23, "percent_of_heat": 2.9}, {"branch": 3, "at": "q = (1/9, 0, 1/9)", "equivalent_wavevectors": 2, "frequency_cm-1": 46, "speed_km_per_s": 5.4, "lifetime_ps": 20, "percent_of_heat": 1.9}, {"branch": 3, "at": "q = (1/9, 0, 0)", "equivalent_wavevectors": 2, "frequency_cm-1": 39, "speed_km_per_s": 5.0, "lifetime_ps": 22, "percent_of_heat": 1.8}, {"branch": 3, "at": "q = (1/9, 1/9, 0)", "equivalent_wavevectors": 2, "frequency_cm-1": 44, "speed_km_per_s": 5.3, "lifetime_ps": 20, "percent_of_heat": 1.8}, {"branch": 1, "at": "q = (1/9, 1/9, 1/9)", "equivalent_wavevectors": 2, "frequency_cm-1": 27, "speed_km_per_s": 3.4, "lifetime_ps": 41, "percent_of_heat": 1.6}, {"branch": 2, "at": "q = (0, 1/9, 1/9)", "equivalent_wavevectors": 2, "frequency_cm-1": 33, "speed_km_per_s": 3.8, "lifetime_ps": 37, "percent_of_heat": 1.6}, {"branch": 2, "at": "q = (1/9, 0, 0)", "equivalent_wavevectors": 2, "frequency_cm-1": 26, "speed_km_per_s": 3.5, "lifetime_ps": 37, "percent_of_heat": 1.6}], "heat_capacity_weighted_anharmonic_linewidth_percent_of_frequency": 2.1, "cubic_forces_at_classical_thermal_displacements_percent_of_harmonic": 15, "four_phonon_percent_of_heat_carrying_phonons_scattering": 6, "tunnelling_percent_of_conductivity": 6}, "structure": {"cell": {"a": 5.662, "b": 5.952, "c": 6.641, "alpha": 73.13, "beta": 68.42, "gamma": 64.2}, "sites": [["Sr", "2i", 0.0807, 0.1885, 0.1619], ["Sr", "2i", 0.3418, 0.5566, 0.301], ["Mn", "2i", 0.3632, 0.0587, 0.6805], ["N", "2i", 0.1488, 0.3604, 0.7368], ["N", "2i", 0.3054, 0.9285, 0.4904], ["N", "2i", 0.3846, 0.8373, 0.9109]], "relaxed_in": "r²SCAN", "starting_structure": "a guess, made by putting other elements into another crystal's structure, and relaxing or resizing it with learned potentials"}, "ground_state": {"method": "r²SCAN", "program": "dft", "energy_above_hull_meV_per_atom": 0, "magnetic_order": "antiferromagnetic"}, "notes_on_the_results": {"notes": ["The direction of the lowest principal value lies 3° from a.", "The conductivity would be 7% higher without four-phonon scattering, and unchanged in the relaxation-time approximation.", "Our own correction for the longest sound waves, which phono3py's mesh samples poorly, gives 14% of the conductivity.", "The grains' walls are taken to scatter every phonon. The conductivity in grains includes 0.21 W/(m K) of tunnelling, which was calculated again with the walls' scattering added to the modes' widths. The values by axis within one grain include tunnelling.", "Tunnelling isn't calculated again for the mean values without four-phonon scattering and with one isotope of each element, but is held at 0.21 W/(m K).", "By the fitted force constants, the lowest optical mode at Γ is 97 cm⁻¹, with 86% of its kinetic energy on Sr (58% on Sr2 and 28% on Sr1) and 11% on N; and the lowest mode of the waves that double the cell, at q = (1/2, 0, 1/2), is 63 cm⁻¹, with 83% of its kinetic energy on Sr (77% on Sr2) and 16% on N. A mode can be low because its atoms are heavy, so these shares needn't show which atom is held most loosely.", "A separate calculation of its harmonic spectrum, by frozen waves, found no imaginary mode at its own wavevectors.", "The remaining notes are on the crystal's structure and ground state.", "Without a U, the gap in r²SCAN of a compound with moments on an open d shell can be several times too narrow."]}, "run_times": {"this_property": ["Drawing of randomly displaced supercells: 2 s on 4 vCPUs (AMD EPYC).", "r²SCAN single point, 146 runs (spin-polarised): from 7 s (36 atoms, 9 k-points) to 97 s (60 atoms, 3×3×3 k-mesh) on 16 vCPUs (AMD EPYC), summing to 53 min.", "PBEsol+U single point, 4 runs (12 atoms, spin-polarised): from 10 s (36 k-points, light settings) to 20 s (48 k-points) on 4 vCPUs (AMD EPYC), summing to 63 s.", "PBEsol+U single point, 2 runs (12 atoms, spin-polarised): 20 s (210 k-points) and 30 s (256 k-points) on 16 vCPUs (AMD EPYC).", "PBEsol+U search for the lowest filling of the orbitals, 2 runs (12 atoms, 18 k-points, spin-polarised, light settings): 9 to 11 s each on 4 vCPUs (AMD EPYC).", "PBEsol+U relaxation (12 atoms, 100 k-points, spin-polarised, 5 steps): 24 s on 16 vCPUs (AMD EPYC).", "PBEsol+U single point with band energies, 3 runs (12 atoms, 210 k-points, spin-polarised): from 22 s (bands at 81 k-points) to 40 s (bands at 365 k-points) on 16 vCPUs (AMD EPYC), summing to 86 s.", "PBEsol+U DFPT permittivity and Born charges with their ground state (12 atoms, 210 k-points, further k-points of its own for the field's response, spin-polarised): 2.7 min on 16 vCPUs (AMD EPYC).", "phono3py and FourPhonon, phonon Boltzmann transport with three-phonon scattering and randomly sampled four-phonon processes, after a fit of force constants to given forces (12 atoms, 729 three-phonon q-points): 8.0 min on 16 vCPUs (Intel Xeon).", "Together these used 18 vCPU-hours."]}}